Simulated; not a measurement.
{"formula": "Cs2AgRuCl6", "space_group": "Fm-3m", "property": "a calculation that gave no result", "of": {"calculation": "magnetocrystalline anisotropy", "settings": {"functional": "r2SCAN", "self-consistent": false}}, "method": {"name": "magnetocrystalline anisotropy, for the crystal as relaxed in r²SCAN+rVV10", "program": "dft"}, "notes": ["The remaining notes are on the crystal's structure and ground state.", "Without a U, the gap in r²SCAN+rVV10 of a compound with moments on an open d shell can be several times too narrow.", "r²SCAN+rVV10 can choose the wrong magnetic order, or give one to a crystal that really has none."], "caution": "The crystal's structure or ground state is in some doubt; see the notes after the results.", "structure": {"cell": {"a": 10.142}, "sites": [["Cs", "8c", 0.25, 0.25, 0.25], ["Ag", "4a", 0, 0, 0], ["Ru", "4b", 0.5, 0.5, 0.5], ["Cl", "24e", 0.2644, 0, 0]], "relaxed_in": "r²SCAN+rVV10", "starting_structure": "a calculated one from the Alexandria database"}, "ground_state": {"method": "r²SCAN+rVV10", "program": "dft", "energy_above_hull_meV_per_atom": 3, "magnetic_order": "antiferromagnetic"}, "notes_on_the_results": {"notes": ["The anisotropy is not settled, since the spins' response to spin–orbit coupling could not be solved in second variation. Self-consistent runs, which don't need that response, weren't made.", "The remaining notes are on the crystal's structure and ground state.", "The ground state leaves out spin–orbit coupling, which is strong on Ru, and can change or remove the moments, and with them the order and any gap."]}, "run_times": {"this_calculation": ["r²SCAN single point with force-theorem magnetic anisotropy, stopped by an error (20 atoms, 32 k-points, spin-polarised): 44 s on 16 vCPUs (Intel Xeon).", "r²SCAN single point (20 atoms, 32 k-points, spin-polarised): 48 s on 4 vCPUs (Intel Xeon).", "pymatgen, Ewald sums of magnetic dipoles: 1 s on 4 vCPUs (Intel Xeon).", "Together these used 15 vCPU-minutes."]}}